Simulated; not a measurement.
{"material": "amorphous Si₅₃N₂₆H₁₃O₈ at 2.185 g/cm³", "nominal_atomic_percent": {"H": 13.0, "N": 26.0, "O": 8.0, "Si": 53.0}, "how_its_cells_were_made": "Learned potentials (NEPs) cooled 6 melts of about 108 atoms (starting temperature 3500 to 4000 K) at 7.6 to 34 K/ps, at the stated density. Of several coolings of each, the amorphous one of lowest energy was annealed by the learned potential PET-MAD. The amorphous ones were 6 from NEP89. VASP, in r²SCAN+rVV10 without spin, then relaxed each glass's atoms at 0 K. Springs hindered gas molecules from forming while it was hot, and O from bonding to C or H. The density is an input. So fast a quench leaves far more dangling bonds than a real film has, and the composition may really crystallise or unmix.", "cell": "Number 6 of 6. One cell's values scatter about the glass's.", "atoms_in_the_cell": {"H": 14, "N": 28, "O": 8, "Si": 56}, "structure": {"method": "A learned potential's quench, last relaxed in r²SCAN+rVV10 by our DFT code.", "cubic_cell_side_angstrom": 11.699, "positions_angstrom": {"H": [[1.87, 0.15, 5.91], [5.51, 7.39, 3.07], [4.71, 9.51, 10.35], [2.9, 9.5, 6.72], [7.11, 7.78, 8.54], [7.11, 1.37, 11.03], [7.74, 9.04, 5.13], [4.46, 9.27, 6.13], [2.83, 1.8, 8.19], [0.46, 1.26, 9.04], [4.19, 1.19, 4.25], [10.83, 0.49, 0.9], [0.93, 10.17, 4.63], [9.09, 8.34, 11.39]], "N": [[1.54, 8.6, 2.56], [8.05, 9.9, 4.67], [6.57, 10.74, 0.16], [0.09, 7.85, 10.63], [11.07, 9.52, 1.12], [11.15, 6.7, 1.48], [10.02, 11.19, 3.16], [6.51, 8.13, 0.03], [1.72, 0.79, 11.27], [4.28, 9.32, 1.29], [8.13, 0.42, 1.54], [9.63, 2.58, 2.92], [11.45, 10.83, 10.36], [5.52, 11.12, 5.57], [7.76, 0.87, 4.25], [10.34, 8.31, 3.55], [8.27, 6.31, 1.11], [8.14, 3.53, 5.15], [3.78, 0.24, 1.33], [9.47, 5.43, 3.43], [2.83, 0.04, 6.21], [3.63, 8.83, 6.52], [6.01, 10.85, 2.92], [3.39, 10.49, 3.72], [8.18, 9.25, 2.0], [10.94, 4.09, 5.25], [1.16, 11.37, 2.26], [1.92, 9.82, 0.04]], "O": [[4.82, 6.52, 6.15], [9.71, 0.02, 8.73], [7.77, 1.76, 9.0], [4.74, 0.23, 8.06], [6.4, 1.76, 6.45], [7.3, 11.33, 7.66], [8.97, 1.43, 6.64], [2.2, 11.19, 8.84]], "Si": [[3.32, 7.2, 6.27], [4.15, 1.97, 1.21], [0.24, 9.46, 11.3], [2.91, 3.16, 2.99], [5.96, 0.26, 7.0], [7.21, 10.64, 1.74], [9.93, 6.82, 4.46], [7.38, 4.82, 6.09], [3.13, 0.4, 7.85], [5.25, 5.18, 5.24], [8.47, 0.72, 8.0], [11.17, 11.11, 1.87], [7.63, 6.51, 9.15], [4.43, 10.67, 2.34], [2.67, 8.63, 1.09], [6.76, 4.54, 8.37], [2.66, 6.47, 0.35], [0.17, 4.57, 10.33], [3.92, 6.24, 10.08], [1.05, 0.16, 9.83], [6.05, 3.32, 11.64], [1.8, 4.17, 7.35], [8.39, 6.98, 6.17], [2.17, 11.4, 0.8], [9.56, 3.87, 4.2], [10.35, 3.35, 1.45], [4.73, 4.04, 9.72], [7.85, 0.21, 11.55], [11.14, 4.38, 7.0], [0.06, 6.86, 9.16], [8.09, 8.04, 0.73], [3.16, 3.98, 5.28], [0.08, 5.7, 5.2], [0.37, 6.45, 0.03], [8.95, 0.94, 2.97], [1.73, 10.14, 3.39], [9.74, 5.64, 1.75], [5.45, 9.44, 11.62], [3.14, 5.46, 2.38], [2.25, 6.4, 8.22], [6.11, 6.65, 10.93], [3.96, 11.58, 4.92], [11.49, 8.24, 2.24], [6.82, 11.08, 4.42], [9.79, 6.28, 7.91], [10.02, 0.17, 10.34], [5.39, 5.9, 2.95], [2.29, 2.41, 11.52], [2.36, 3.61, 9.56], [6.71, 5.36, 1.08], [1.03, 3.32, 1.58], [7.86, 3.13, 9.94], [7.8, 1.93, 5.58], [9.2, 9.63, 3.4], [10.13, 2.76, 10.83], [2.24, 6.03, 4.48]]}}, "density": {"method": "It's an input.", "g_per_cm3": 2.19}, "pressure": {"method": "The static pressure at that density, in r²SCAN+rVV10 by our DFT code.", "known_error": "It was within 1.5 GPa of VASP's in 19 films. It depends on the quench, and isn't a prediction of a deposited film's stress.", "gpa": -1.4}, "thermal_conductivity": {"method": "Calculated by the harmonic theory of Allen and Feldman, in r²SCAN+rVV10 without spin, by our plane-wave PAW DFT code. That relaxed the cell's atoms again at its volume, to 0.003 eV/Å, and found its force constants by perturbation theory, at 500 eV and the k-point (¼, ¼, ¼). They were interpolated to 4×4×4 wavevectors. The long-ranged forces of the Born charges are left out in this cell, where the filled and empty levels at that k-point, which may be a defect's, lie within 0.5 eV, and the levels there are smeared by 0.05 eV. A mode's diffusivity sums its couplings to the others by the heat flux, and we gave that sum's delta function a Gaussian's standard deviation of 1.4 meV, which is four spacings of the lower half of the modes. The modes have Bose–Einstein statistics, and the structure is frozen at every temperature. Anharmonicity, the long free paths of sound waves, any electrons' heat and a film's interfaces are left out.", "known_error": "It failed its check, and can read far too low. For 17 films of silicon nitride, silicon and carbon at room temperature, it gave a median 0.7 of the measured value, and 0.4 to 1.0 for eight in ten. It told them apart no better than one constant does. Hydrogenated silicon came out at a third of the measured value, and a bulk diamond-like carbon at under a tenth. Three carbon films read 0.8 to 1.5 at room temperature, and 0.4 to 0.9 at 100 K.", "at_300_k_w_per_m_k": 0.661, "along_x_y_and_z_at_300_k_w_per_m_k": [0.773, 0.517, 0.694], "by_temperature_w_per_m_k": {"100 K": 0.347, "150 K": 0.481, "200 K": 0.566, "250 K": 0.622, "300 K": 0.661, "400 K": 0.71, "500 K": 0.737, "600 K": 0.754}}, "run_times": ["r²SCAN+rVV10 relaxation, perturbation theory and Allen–Feldman sums in our DFT code (106 atoms): 698 s on 16 vCPUs (AMD EPYC)."]}